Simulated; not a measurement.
{"series": "BiTeI (Te–Bi–I from the bottom) on one layer, parallel, on a common lattice", "what_changes": "the lower layer", "about": "These values are gathered from the members' own records, and the series may have further members that aren't given here. A pair of members is compared in the methods that have both. The methods disagree on it if two put it in opposite orders, each by more than any stated margin, and it's otherwise too close to tell if one is within that margin. Signs are counted likewise. A percentage is null where the mean size is within the margin. Agreement between methods doesn't show that they're right.", "quantities": [{"quantity": "the barrier to sliding out of the lower hollow, in meV per cell"}, {"quantity": "the binding energy, in meV/Å²"}, {"quantity": "the spacing in the lower hollow, in Å", "methods_and_checks": ["Plane-wave PAW DFT in VASP, for free-standing layers with static nuclei, each in its method's own structure. Any values in HSE06 or the RPA are instead single points on the r²SCAN+rVV10 structures. Each layer's type of structure is assumed, and it may never have been made in that form. r²SCAN+rVV10's steps are 10% off measured ones in bilayers and 20% in thicker stacks, for BN and dichalcogenides. It puts MoS₂'s above those of WS₂, MoSe₂ and WSe₂, where the one study of all four puts it lowest. Barriers, binding energies and gaps weren't checked against measurements, and the one wall's width that was is 51% too large. "], "members": [{"member": "BiTeI (I–Bi–Te from the bottom)", "r²SCAN+rVV10": 3.145, "LDA": 2.731}, {"member": "BiTeI (Te–Bi–I from the bottom)", "note": "Its HSE06 values are at 380 eV and 9×9 k-points, which is finer than in most cases.", "r²SCAN+rVV10": 3.29, "LDA": 2.969}], "agreement": {"margin": 0.005, "all methods": {"on_each_member's_sign": {"agree": 2, "disagree": 0}, "on_each_pair's_order": {"agree": 1, "disagree": 0}}, "LDA against r²SCAN+rVV10": {"on_each_member's_sign": {"agree": 2, "disagree": 0}, "on_each_pair's_order": {"agree": 1, "disagree": 0}, "mean_difference": -0.368, "mean_absolute_difference_as_percent_of_the_mean_size": 11.4, "mean_absolute_difference_in_changes_between_members_as_percent_of_their_mean_size": 64.1}}}, {"quantity": "the gap in the hollow that is lower in r²SCAN+rVV10, in eV", "methods_and_checks": ["Plane-wave PAW DFT in VASP, for free-standing layers with static nuclei, each in its method's own structure. Any values in HSE06 or the RPA are instead single points on the r²SCAN+rVV10 structures. Each layer's type of structure is assumed, and it may never have been made in that form. r²SCAN+rVV10's steps are 10% off measured ones in bilayers and 20% in thicker stacks, for BN and dichalcogenides. It puts MoS₂'s above those of WS₂, MoSe₂ and WSe₂, where the one study of all four puts it lowest. Barriers, binding energies and gaps weren't checked against measurements, and the one wall's width that was is 51% too large. "], "members": [{"member": "BiTeI (I–Bi–Te from the bottom)", "r²SCAN+rVV10": 1.376, "LDA": 0.885, "HSE06": 1.608}, {"member": "BiTeI (Te–Bi–I from the bottom)", "note": "Its HSE06 values are at 380 eV and 9×9 k-points, which is finer than in most cases.", "r²SCAN+rVV10": 1.441, "LDA": 1.165, "HSE06": 1.643}], "agreement": {"margin": 0.02, "all methods": {"on_each_member's_sign": {"agree": 2, "disagree": 0}, "on_each_pair's_order": {"agree": 1, "disagree": 0}}, "LDA against r²SCAN+rVV10": {"on_each_member's_sign": {"agree": 2, "disagree": 0}, "on_each_pair's_order": {"agree": 1, "disagree": 0}, "mean_difference": -0.383, "mean_absolute_difference_as_percent_of_the_mean_size": 27.2, "mean_absolute_difference_in_changes_between_members_as_percent_of_their_mean_size": 330.8}, "HSE06 against r²SCAN+rVV10": {"on_each_member's_sign": {"agree": 2, "disagree": 0}, "on_each_pair's_order": {"agree": 1, "disagree": 0}, "mean_difference": 0.217, "mean_absolute_difference_as_percent_of_the_mean_size": 15.4, "mean_absolute_difference_in_changes_between_members_as_percent_of_their_mean_size": 46.2}}}]}